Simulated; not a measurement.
{"series": "Exchange of X in Co(CO)2X with NH3, in the gas", "what_changes": "the ligand X", "about": "These values are gathered from the members' own records, and the series may have further members that aren't given here. A pair of members is compared in the methods that have both. The methods disagree on it if two put it in opposite orders, each by more than any stated margin, and it's otherwise too close to tell if one is within that margin. Signs are counted likewise. A percentage is null where the mean size is within the margin. Agreement between methods doesn't show that they're right.", "quantities": [{"quantity": "the reaction's enthalpy at 298 K, in kJ/mol", "methods_and_checks": ["Single points, in Gaussian bases, on PBE0-D3(BJ) structures, with shared vibrational and spin–orbit terms. CCSD(T) is in a triple-zeta basis, with MP2's correction to quadruple zeta. A member may never have been made. The check that follows covers only the members that are marked as within it. On 30 measured exchange enthalpies (nearly all the mean, per ligand, of replacing all of a centre's halides, methyls or hydrides with HF or water), ωB97M-V is off by a mean of 5 kJ/mol (11%), and passes the marks that were set beforehand."], "members": [{"member": "CoCp(CO)2 (X = Cp)", "note": "ωB97M-V's reaction energy is 72 kJ/mol below CCSD(T)'s 254 (both electronic), so the main value is unsure. The methods disagree on the spin of Co(NH2)(CO)2: the broken-symmetry singlet (a mixture of spins, with ⟨S²⟩ = 0.35 in ωB97M-V) is lower in r²SCAN-D4 and ωB97M(2). Every value is for the triplet. CCSD(T) is unsure for CoCp(CO)2, whose T1 diagnostic is 0.043. CCSD(T) is unsure for Co(NH2)(CO)2, whose T1 diagnostic is 0.043. Its own record has more doubts.", "ωB97M-V": 171.6, "PBE0-D3(BJ)": 176.1, "r²SCAN-D4": 210.8, "ωB97M(2)": 363.2, "CCSD(T)": 243.9}, {"member": "Co(MeCp)(CO)2 (X = MeCp, methylcyclopentadienyl)", "note": "ωB97M-V's reaction energy is 75 kJ/mol below CCSD(T)'s 258 (both electronic), so the main value is unsure. The methods disagree on the spin of Co(NH2)(CO)2: the broken-symmetry singlet (a mixture of spins, with ⟨S²⟩ = 0.35 in ωB97M-V) is lower in r²SCAN-D4 and ωB97M(2). Every value is for the triplet. CCSD(T) is unsure for Co(MeCp)(CO)2, whose T1 diagnostic is 0.042. CCSD(T) is unsure for Co(NH2)(CO)2, whose T1 diagnostic is 0.043. Its own record has more doubts.", "ωB97M-V": 172.3, "PBE0-D3(BJ)": 176.3, "r²SCAN-D4": 212.6, "ωB97M(2)": 369.5, "CCSD(T)": 247.7}, {"member": "Co(acac)(CO)2 (X = acac, acetylacetonato)", "note": "The methods disagree on the spin of Co(acac)(CO)2: the singlet is lower in r²SCAN-D4 and ωB97M(2). Every value is for the triplet. The methods disagree on the spin of Co(NH2)(CO)2: the broken-symmetry singlet (a mixture of spins, with ⟨S²⟩ = 0.35 in ωB97M-V) is lower in r²SCAN-D4 and ωB97M(2). Every value is for the triplet. CCSD(T) is unsure for Co(NH2)(CO)2, whose T1 diagnostic is 0.043.", "ωB97M-V": 138.1, "PBE0-D3(BJ)": 128.5, "r²SCAN-D4": 135.7, "ωB97M(2)": 143.2, "CCSD(T)": 148.2}], "agreement": {"margin": 4.0, "all methods": {"on_each_member's_sign": {"agree": 3, "disagree": 0}, "on_each_pair's_order": {"agree": 2, "disagree": 0, "too_close_to_tell": 1}}, "PBE0-D3(BJ) against ωB97M-V": {"on_each_member's_sign": {"agree": 3, "disagree": 0}, "on_each_pair's_order": {"agree": 2, "disagree": 0, "too_close_to_tell": 1}, "mean_difference": -0.367, "mean_absolute_difference_as_percent_of_the_mean_size": 3.8, "mean_absolute_difference_in_changes_between_members_as_percent_of_their_mean_size": 41.2}, "r²SCAN-D4 against ωB97M-V": {"on_each_member's_sign": {"agree": 3, "disagree": 0}, "on_each_pair's_order": {"agree": 2, "disagree": 0, "too_close_to_tell": 1}, "mean_difference": 25.7, "mean_absolute_difference_as_percent_of_the_mean_size": 17.0, "mean_absolute_difference_in_changes_between_members_as_percent_of_their_mean_size": 124.9}, "ωB97M(2) against ωB97M-V": {"on_each_member's_sign": {"agree": 3, "disagree": 0}, "on_each_pair's_order": {"agree": 2, "disagree": 0, "too_close_to_tell": 1}, "mean_difference": 131.0, "mean_absolute_difference_as_percent_of_the_mean_size": 81.7, "mean_absolute_difference_in_changes_between_members_as_percent_of_their_mean_size": 561.7}, "CCSD(T) against ωB97M-V": {"on_each_member's_sign": {"agree": 3, "disagree": 0}, "on_each_pair's_order": {"agree": 2, "disagree": 0, "too_close_to_tell": 1}, "mean_difference": 52.6, "mean_absolute_difference_as_percent_of_the_mean_size": 32.7, "mean_absolute_difference_in_changes_between_members_as_percent_of_their_mean_size": 190.9}}}, {"quantity": "the saddle point's enthalpy over the separate reactants at 298 K, in kJ/mol", "methods_and_checks": ["Single points, in Gaussian bases, on PBE0-D3(BJ) structures, with shared vibrational and spin–orbit terms. CCSD(T) is in a triple-zeta basis, with MP2's correction to quadruple zeta. A member may never have been made. The check that follows covers only the members that are marked as within it. A check on 9 measured activation energies (of β-hydride elimination from alkyls of B, Al and Ga, and of the decay of SiH4, Si2H6 and GeH4) missed its marks, as only 5 gave a saddle in PBE0. With ωB97M-V added for such saddles, 9 of the same cases give one, and ωB97M-V is off by a mean of 10 kJ/mol (6.3%), and most on Si2H6, whose saddle lies under its products. Its changes between like molecules are 83% off, and too few are clear for a verdict. Any complex of the two reactants isn't calculated here. Where a Lewis acid meets a base such as NH3 or H2O, the barrier from their complex can be higher by 100 kJ/mol or more."], "members": [{"member": "CoCp(CO)2 (X = Cp)", "note": "PBE0-D3(BJ) gave no saddle here that could be followed down to both sides, so for this barrier the structures and vibrations of the saddle and the reactants are ωB97M-V's. The saddle is a singlet, and leads to products of that spin or to their complex. Reaching the triplet product needs a change of spin, and a saddle in that spin may lie lower. ωB97M-V's reaction energy is 72 kJ/mol below CCSD(T)'s 254 (both electronic), so the main value is unsure. CCSD(T) is unsure for CoCp(CO)2, whose T1 diagnostic is 0.043. CCSD(T) is unsure for the saddle, whose T1 diagnostic is 0.045. Its own record has more doubts.", "ωB97M-V": 191.1, "PBE0-D3(BJ)": 176.8, "r²SCAN-D4": 171.6, "ωB97M(2)": 224.4, "CCSD(T)": 196.8}, {"member": "Co(MeCp)(CO)2 (X = MeCp, methylcyclopentadienyl)", "note": "The saddle is a singlet, and leads to products of that spin or to their complex. Reaching the triplet product needs a change of spin, and a saddle in that spin may lie lower. ωB97M-V's reaction energy is 75 kJ/mol below CCSD(T)'s 258 (both electronic), so the main value is unsure. CCSD(T) is unsure for Co(MeCp)(CO)2, whose T1 diagnostic is 0.042. CCSD(T) is unsure for the saddle, whose T1 diagnostic is 0.043. Its own record has more doubts.", "ωB97M-V": 190.6, "PBE0-D3(BJ)": 172.6, "r²SCAN-D4": 167.7, "ωB97M(2)": 218.6, "CCSD(T)": 196.7}], "agreement": {"margin": 4.0, "all methods": {"on_each_member's_sign": {"agree": 2, "disagree": 0}, "on_each_pair's_order": {"agree": 0, "disagree": 0, "too_close_to_tell": 1}}, "PBE0-D3(BJ) against ωB97M-V": {"on_each_member's_sign": {"agree": 2, "disagree": 0}, "on_each_pair's_order": {"agree": 0, "disagree": 0, "too_close_to_tell": 1}, "mean_difference": -16.1, "mean_absolute_difference_as_percent_of_the_mean_size": 8.5, "mean_absolute_difference_in_changes_between_members_as_percent_of_their_mean_size": null}, "r²SCAN-D4 against ωB97M-V": {"on_each_member's_sign": {"agree": 2, "disagree": 0}, "on_each_pair's_order": {"agree": 0, "disagree": 0, "too_close_to_tell": 1}, "mean_difference": -21.2, "mean_absolute_difference_as_percent_of_the_mean_size": 11.1, "mean_absolute_difference_in_changes_between_members_as_percent_of_their_mean_size": null}, "ωB97M(2) against ωB97M-V": {"on_each_member's_sign": {"agree": 2, "disagree": 0}, "on_each_pair's_order": {"agree": 0, "disagree": 0, "too_close_to_tell": 1}, "mean_difference": 30.7, "mean_absolute_difference_as_percent_of_the_mean_size": 16.1, "mean_absolute_difference_in_changes_between_members_as_percent_of_their_mean_size": null}, "CCSD(T) against ωB97M-V": {"on_each_member's_sign": {"agree": 2, "disagree": 0}, "on_each_pair's_order": {"agree": 0, "disagree": 0, "too_close_to_tell": 1}, "mean_difference": 5.9, "mean_absolute_difference_as_percent_of_the_mean_size": 3.1, "mean_absolute_difference_in_changes_between_members_as_percent_of_their_mean_size": null}}}]}